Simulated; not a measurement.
{"formula": "Ag4SiO4", "space_group": "P4_2/n", "property": "point defect", "of": {"defect": "N on O's site"}, "method": {"name": "HSE06 supercell at one k-point, with the atoms held where r²SCAN left them after a search in PBEsol, and corrected for its size", "program": "VASP 6.6.1, with our DFT code for the band gap and the permittivities, and pydefect 0.10.1 for the correction", "known_error": "Only two deep acceptors' levels were checked, which were 0.06 and 0.13 eV deeper than measured."}, "notes": ["Charges from +1 to −1 were calculated, in a supercell of 72 atoms whose images lie 10.5 Å apart. There, at one mean-value k-point, away from Γ, VASP relaxed nine defect structures with PBEsol, and then, with r²SCAN, the best at each charge that the defect held. A relaxation stops, often at its first step in the second functional, once it is predicted to gain under 4 meV more in the first or 8 meV in the second, and that gain is counted. One that runs out of steps may have up to 50 meV left. The size correction (after Kumagai and Oba) uses a static permittivity of 8.6 to 9.1 by axis.", "Each charge's spin was chosen at a k-point that splits degenerate levels, and in PBEsol unless another came close there, so a higher one may be the true one. Only the nearest neighbours are listed, so longer bonds may be left out.", "The remaining notes are on the crystal's structure and ground state.", "r²SCAN puts Cu's and Ag's filled d levels too high, so such a compound's gap is typically 0.8 to 1.5 eV too narrow, and can close."], "caution": "Some of these results are doubtful; see the notes after them.", "structure": {"origin_choice": 2, "cell": {"a": 7.415, "c": 4.758}, "sites": [["Ag", "8g", 0.0733, 0.6389, 0.208], ["Si", "2a", 0.25, 0.25, 0.25], ["O", "8g", 0.0794, 0.1871, 0.0549]], "relaxed_in": "r²SCAN", "starting_structure": "a measured one from the Crystallography Open Database"}, "values": {"host_band_gap_eV": 1.85, "stable_charges": [0, -1], "further_charges_may_be_stable": true, "transition_levels": [{"charges": "0/-1", "above_valence_band_eV": 1.19, "below_conduction_band_eV": 0.66}]}, "ground_state": {"method": "r²SCAN", "program": "our DFT code", "energy_above_hull_meV_per_atom": 0, "magnetic_order": "none"}, "notes_on_the_results": {"notes": ["VASP then ran HSE06 on four of the defect's structures and on the perfect cell, with the atoms held. Those are the states that were stable in r²SCAN or might become so, and the hybrid hasn't tested any other charge. The valence-band top is the perfect cell's highest level, moved by r²SCAN's step from its k-point to the true top, and the gap of 1.8 eV is HSE06's by our DFT code.", "A charge of +1 isn't counted, since its last carriers may belong to the host, and stay near the defect only in so small a cell. But it may be a real state of the defect.", "As the Fermi level rises through the gap, the defect's charge seems to go from +1 to 0, then −1. (+1/0) isn't settled, and came out 0.08 eV above the valence-band top and 1.77 eV below the conduction-band bottom. (0/−1) lies 1.19 eV above the valence-band top and 0.66 eV below the conduction-band bottom.", "Counting from the valence-band top, the study from r²SCAN's energies, in the same gap, has (0/−1) at 1.29 eV.", "At a charge of −1, it has 1 Si at 1.70 Å and 3 Ag at 2.05 to 2.33 Å, where O had 1 Si at 1.64 Å and 2 Ag at 2.13 Å. At a charge of 0, with one unpaired electron and 69% of the atoms' spin on one N and one Ag, it has 1 Si at 1.73 Å and 3 Ag at 2.06 to 2.28 Å, where O had 1 Si at 1.64 Å and 2 Ag at 2.13 Å. At a charge of +1, with two unpaired electrons and 33% of the atoms' spin on one N, it has 1 Si at 1.74 Å and 3 Ag at 2.04 to 2.28 Å, where O had 1 Si at 1.64 Å and 2 Ag at 2.13 Å.", "At a charge of +1, HSE06 leaves a force of 0.9 eV/Å, net of any in the perfect cell, on an atom, so that state might gain up to some tenths of an eV by relaxing."]}, "run_times": {"this_property": ["Our DFT code, r²SCAN single point (18 atoms, 45 k-points): 9 s on 4 vCPUs (AMD EPYC).", "Our DFT code, HSE06 single point with band energies (18 atoms, 54 k-points, bands at 2 k-points): 82 s on 16 vCPUs (AMD EPYC).", "Our DFT code, r²SCAN single point with band energies (18 atoms, 64 k-points, bands at 4 k-points): 10 s on 4 vCPUs (AMD EPYC).", "Our DFT code, r²SCAN DFPT Γ-point phonons, permittivity and Born charges with their ground state (18 atoms, 90 k-points, further k-points of its own for the field's response): 4.6 min on 4 vCPUs (Intel Xeon 6975P-C).", "pydefect, finite-size charge corrections, 17 runs: 2 to 3 s each on 4 vCPUs (AMD EPYC), summing to 43 s.", "Its runs, timed or not, include those on the perfect crystal, and the semilocal search for the defect's structures."]}}